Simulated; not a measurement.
{"formula": "Pd6CuIn", "space_group": "P4/mmm", "property": "relaxed structure and formation energy", "method": {"name": "r²SCAN", "program": "dft", "known_error": "On alloys and other crystals with few anions or none in our tests, it missed measured formation enthalpies by 0.05 eV per atom and volumes by 1.5% on average. Its competing phases and elements may have used any of our builds. Put on one zero, their energies agreed within 0.13 meV per atom in nine of ten, but about one magnetic run in fifty ended in another state."}, "notes": ["A learned potential took the relaxation's first steps, and DFT finished it. No distortion of lower symmetry was looked for, except any that an order of spins or orbitals brings, so the crystal may be unstable against one.", "The hull is built from a list of measured and predicted phases of these elements, in the same method. Most of those were relaxed by a learned potential and then loosely by DFT, which in a few left the potential's cell as it was.", "In our tests the cohesive energies of 22 transition metals missed by 0.4 eV per atom on average, and a compound carries its elements' errors in proportion.", "The states at the Fermi level are averaged over about 0.1 eV.", "A label such as Pd1 counts that element's sites, in the structure's order.", "The formation energy is relative to fcc Pd (ferromagnetic in r²SCAN, unlike the real metal; the moments lower that metal by about 10 meV per Pd atom), fcc Cu and tetragonal In.", "Our list of phases has no other structure of this formula, so none was compared."], "structure": {"cell": {"a": 3.943, "c": 7.747}, "sites": [["Pd", "1a", 0, 0, 0], ["Pd", "1b", 0, 0, 0.5], ["Pd", "4i", 0, 0.5, 0.2401], ["Cu", "1c", 0.5, 0.5, 0], ["In", "1d", 0.5, 0.5, 0.5]], "relaxed_in": "r²SCAN", "before_relaxation": {"source": "a calculated one from the Alexandria database", "space_group": "P4/mmm", "cell": {"a": 3.98, "c": 7.887}, "sites": [["Pd", "1a", 0, 0, 0], ["Pd", "1b", 0, 0, 0.5], ["Pd", "4i", 0, 0.5, 0.2398], ["Cu", "1c", 0.5, 0.5, 0], ["In", "1d", 0.5, 0.5, 0.5]]}}, "values": {"formation_energy_eV_per_atom": -0.256, "energy_above_hull_meV_per_atom": 33, "cohesive_energy_eV_per_atom": 4.12, "band_gap_eV": 0.0, "states_at_fermi_level_per_eV_per_atom": 0.92, "unenhanced_sommerfeld_coefficient_mJ_per_K2_per_mol_of_atoms": 2.17, "density_g_per_cm3": 11.26, "volume_Å3_per_atom": 15.06, "magnetic_order": "none", "dimensions_of_bonding": 3, "is_polar": false, "nearest_neighbours_Å": {"Pd–Cu": 2.71, "Pd–Pd": 2.71, "Pd–In": 2.79}, "neighbours": {"Pd1": "8 Pd at 2.71 Å and 4 Cu at 2.79 Å [cuboctahedron]", "Pd2": "4 In at 2.79 Å and 8 Pd at 2.82 Å [cuboctahedron]", "Pd3": "8 Pd (2 at 2.71, 4 at 2.79 and 2 at 2.82 Å), 2 Cu at 2.71 Å and 2 In at 2.82 Å [cuboctahedron]", "Cu": "12 Pd (8 at 2.71 and 4 at 2.79 Å) [cuboctahedron]", "In": "12 Pd (4 at 2.79 and 8 at 2.82 Å) [cuboctahedron]"}, "shortest_distances_of_other_pairs_Å": {"Cu–In": 3.87, "Cu–Cu": 3.94, "In–In": 3.94}, "lowest_mixture_of_other_formulas": [{"formula": "Pd4In", "space_group": "I4/m", "share_of_atoms": 0.469, "formation_energy_eV_per_atom": -0.414, "structure_is_from": "our own calculations"}, {"formula": "Pd8In", "space_group": "I4/mmm", "share_of_atoms": 0.281, "formation_energy_eV_per_atom": -0.231, "structure_is_from": "Alexandria"}, {"formula": "PdCu", "space_group": "Pm-3m", "share_of_atoms": 0.25, "formation_energy_eV_per_atom": -0.124, "structure_is_from": "the Materials Project"}], "energy_above_that_mixture_meV_per_atom": 33}, "notes_on_the_results": {"notes": ["The relaxed crystal is itself among the listed phases, one from Alexandria.", "No lower state came from starting with parallel or opposed spins. The first, coarse run had moments, which died in the relaxation."]}, "run_times": {"relaxation_and_ground_state": ["The learned potential PET-MAD, first guess at the structure, which DFT may not use (8 atoms): 10 s on 4 vCPUs (AMD EPYC).", "r²SCAN single point, 12 runs: from 9 s (8 atoms, 294 k-points, light settings) to 36 s (16 atoms, 196 k-points, spin-polarised, light settings) on 4 vCPUs (AMD EPYC), summing to 3.4 min.", "r²SCAN relaxation, 2 runs (8 atoms, 294 k-points, spin-polarised): 13 s (5 steps) and 14 s (4 steps) on 16 vCPUs (AMD EPYC).", "r²SCAN single point with band energies (8 atoms, 384 k-points, bands at 186 k-points): 20 s on 4 vCPUs (AMD EPYC).", "Together these used 23 vCPU-minutes."]}}